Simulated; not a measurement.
{"formula": "Bi2Po3", "space_group": "R-3m", "property": "relaxed structure and formation energy", "method": {"name": "r²SCAN+rVV10", "program": "dft", "known_error": "On layered crystals in our tests, it missed measured formation enthalpies by 0.08 eV per atom and volumes by 1.9% on average."}, "notes": ["A learned potential took the relaxation's first steps, and DFT finished it. No distortion of lower symmetry was looked for, except any that an order of spins or orbitals brings, so the crystal may be unstable against one.", "The values with spin–orbit coupling rest on a further run, with no atom moved. All the others leave it out. In our tests on four compounds of Pb, formation energies lay 0.12 eV per atom below measured enthalpies on average without the coupling, and 0.03 below with it.", "The hull is built from a list of measured and predicted phases of these elements, in the same method. Most of those were relaxed by a learned potential and then loosely by DFT, which in a few left the potential's cell as it was.", "Without spin–orbit coupling, which lowers free atoms of Tl, Pb, Bi and Po, the cohesive energy is too high.", "The density takes Po's mass number as 209.", "A label such as Po1 counts that element's sites, in the structure's order.", "Nearly all the compounds of Po from which the hull is built are copies of like elements' compounds, so a missing competing phase is likelier than usual.", "Polonium has no stable isotope, so this crystal is radioactive."], "caution": "Some of these results are doubtful; see the notes after them.", "values": {"formation_energy_eV_per_atom": -0.162, "energy_above_hull_meV_per_atom": 0, "cohesive_energy_eV_per_atom": 2.65, "band_gap_eV": 0.0, "states_at_fermi_level_per_eV_per_atom": 0.002, "unenhanced_sommerfeld_coefficient_mJ_per_K2_per_mol_of_atoms": 0.004, "density_g_per_cm3": 9.43, "volume_Å3_per_atom": 36.8, "magnetic_order": "none", "formation_energy_with_spin_orbit_eV_per_atom": -0.074, "band_gap_with_spin_orbit_eV": 0.0, "states_at_fermi_level_with_spin_orbit_per_eV_per_atom": 0.08, "dimensions_of_bonding": 2, "is_polar": false, "nearest_neighbours_Å": {"Bi–Po": 3.15}, "neighbours": {"Bi": "6 Po (3 at 3.15 and 3 at 3.32 Å) [octahedron, angles 85 to 92°]", "Po1": "6 Bi at 3.32 Å [octahedron, angles 85 to 95°]", "Po2": "3 Bi at 3.15 Å"}, "shortest_distances_of_other_pairs_Å": {"Po–Po": 3.8}, "lowest_mixture_of_other_formulas": [{"formula": "Bi8Po9", "space_group": "R-3m", "share_of_atoms": 0.85, "formation_energy_eV_per_atom": -0.145, "structure_is_by_analogy": true}, {"formula": "Po", "space_group": "P3_221", "share_of_atoms": 0.15, "formation_energy_eV_per_atom": -0.024, "lies_below_the_elements_reference": true, "structure_is_by_analogy": true}], "energy_above_that_mixture_meV_per_atom": -35}, "structure": {"cell": {"a": 4.498, "c": 31.498}, "sites": [["Bi", "6c", 0, 0, 0.3992], ["Po", "3a", 0, 0, 0], ["Po", "6c", 0, 0, 0.2106]], "relaxed_in": "r²SCAN+rVV10", "before_relaxation": {"source": "a guess, made by putting other elements into another crystal's structure, with its cell estimated from like compounds, by learned potentials and a fit to DFT's volumes", "space_group": "R-3m", "cell": {"a": 4.559, "c": 31.589}, "sites": [["Bi", "6c", 0, 0, 0.4], ["Po", "3a", 0, 0, 0], ["Po", "6c", 0, 0, 0.209]]}}, "notes_on_the_results": {"notes": ["The states at the Fermi level are averaged over about 0.1 eV. The mesh of k-points doesn't resolve so few, so they and the Sommerfeld coefficient are only rough.", "The strongest bonds, judged by their lengths, form layers, and the shortest contact between those is Po–Po at 3.80 Å.", "The formation energy is relative to rhombohedral Bi and simple cubic Po.", "Only estimates put some other structures of this formula higher, so one may still be lower. They rest on stored DFT results in the DFT code's r²SCAN, shifted by a fit to the scale of the DFT code's r²SCAN+rVV10. Only the shift depends on structures that a learned potential relaxed.", "The relaxed crystal is itself among the listed phases, one built by analogy with a form of Bi₂Te₃.", "No moments survive from a start with parallel spins.", "Any gap is under 0.05 eV, as the valence and conduction bands touch or nearly do. They are at most 0.03 eV apart.", "With spin–orbit coupling it has no gap, as the valence and conduction bands overlap by at least 0.24 eV.", "Its bands, in r²SCAN+rVV10, touch or overlap only slightly, and that functional can close a real gap."]}, "run_times": {"relaxation_and_ground_state": ["The learned potential PET-MAD, first guess at the structure, which DFT may not use (5 atoms): 19 s on 4 vCPUs (Intel Xeon).", "r²SCAN+rVV10 single point, 3 runs (5 atoms): from 15 s (242 k-points, light settings) to 39 s (242 k-points, spin-polarised, light settings) on 4 vCPUs (Intel Xeon), summing to 86 s.", "r²SCAN+rVV10 relaxation, 2 runs (5 atoms): 58 s (256 k-points, 13 steps) and 90 s (578 k-points, 9 steps) on 16 vCPUs (Intel Xeon).", "r²SCAN+rVV10 single point with band energies, 2 runs (5 atoms, 338 k-points): 10 s (bands at 156 k-points) and 33 s (bands at 525 k-points) on 16 vCPUs (Intel Xeon).", "r²SCAN+rVV10 single point with band energies (5 atoms, 338 k-points, bands at 3 k-points): 1.9 min on 4 vCPUs (Intel Xeon).", "r²SCAN+rVV10 single point with density of states (5 atoms, 100 k-points, 800-point k-mesh for the density of states): 32 s on 4 vCPUs (Intel Xeon).", "r²SCAN+rVV10+SOC single point with density of states (5 atoms, 100 k-points, 800-point k-mesh for the density of states): 66 s on 16 vCPUs (Intel Xeon).", "r²SCAN+rVV10+SOC single point with band energies (5 atoms, 100 k-points, bands at 9 k-points): 94 s on 4 vCPUs (Intel Xeon).", "Together these used 92 vCPU-minutes."]}}